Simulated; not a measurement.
{"formula": "CaBi2PtO6", "space_group": "R3", "property": "piezoelectric response", "method": {"name": "r²SCAN, from the Berry phases and stresses of strained cells, the Born charges and the vibrations at Γ, at 0 K", "program": "dft", "known_error": "In our tests of r²SCAN on three crystals like wurtzite, d₃₃ was 2 to 20% from the measured one, and a soft crystal's coefficients, or those whose electrons' and atoms' parts largely cancel, can be much further off."}, "notes": ["The coefficients are the independent ones of one domain, in Voigt's notation, with x along a and y in the plane of a and b. e is for a held strain, and d for a free crystal. Both change sign in the inverted crystal.", "The values leave out spin–orbit coupling.", "The remaining notes are on the crystal's structure and ground state.", "In our tests on compounds of Rh, Ir, Pd, Pt or Au with oxygen or a halogen, the gap in r²SCAN was typically 30 to 50% narrower than HSE06's, which may itself be too wide.", "With spin–orbit coupling a gap in r²SCAN is usually too narrow, so it needn't be nearer the real one than the gap without."], "values": {"largest_longitudinal_e_C_per_m2": null, "largest_longitudinal_d_pC_per_N": null, "largest_shear_d_pC_per_N": null, "size_of_hydrostatic_d_pC_per_N": null, "largest_longitudinal_g_mV_m_per_N": null, "largest_thickness_coupling_k2_percent": null, "largest_shear_thickness_coupling_k2_percent": null, "largest_clamped_film_e31f_C_per_m2": null, "largest_harvesting_figure_GPa": null, "e_C_per_m2": null, "d_pC_per_N": null}, "structure": {"cell": {"a": 5.812, "c": 14.551}, "sites": [["Ca", "3a", 0, 0, 0], ["Bi", "3a", 0, 0, 0.2181], ["Bi", "3a", 0, 0, 0.7251], ["Pt", "3a", 0, 0, 0.5145], ["O", "9b", 0.0073, 0.412, 0.7774], ["O", "9b", 0.0473, 0.7636, 0.6014]], "relaxed_in": "r²SCAN", "starting_structure": "a calculated one from the Alexandria database"}, "ground_state": {"method": "r²SCAN", "program": "dft", "energy_above_hull_meV_per_atom": 60, "magnetic_order": "none"}, "notes_on_the_results": {"notes": ["No reliable coefficients were found. With the atoms free, the lowest eigenvalue of the elastic constants, which counts a shear's constant twice, is −0.9 GPa. That rests on the vibration at 55 cm⁻¹, a small error in which would change it greatly, so the calculation can't tell whether the crystal is mechanically stable. The lowest eigenvalue belongs to a strain in the proportions ε₄ = −0.5, ε₅ = 0.2, ε₆ = 1, with x along a and y in the plane of a and b. What the strained cells gave in r²SCAN follows. Those numbers are for a cell that is held in this shape, and don't count as results. Elastic constants, with the atoms free and no field: C₁₁ = 154, C₁₂ = 130, C₁₃ = 65.4, C₃₃ = 111, C₄₄ = 42.0, C₁₄ = −8.3 and C₁₅ = −21.7 GPa. Piezoelectric stress coefficients, with x along a and y in the plane of a and b: e₁₁ = −2.61, e₁₄ = −1.75, e₁₅ = −2.80, e₂₂ = −2.97, e₃₁ = −2.23 and e₃₃ = −2.05 C/m²."]}, "run_times": {"this_property": ["r²SCAN DFPT Γ-point phonons, permittivity and Born charges with their ground state (10 atoms, 5×5×5 k-mesh, further k-points of its own for the field's response): 38 s on 16 vCPUs (Intel Xeon).", "r²SCAN DFPT Γ-point phonons with their ground state (10 atoms, 432 k-points): 1.7 min on 16 vCPUs (Intel Xeon).", "r²SCAN single point with Berry-phase polarisation, 5 runs (10 atoms, 6×6×6 k-mesh): 24 to 63 s each on 4 vCPUs (Intel Xeon), summing to 4.3 min.", "Together these used 55 vCPU-minutes."]}}